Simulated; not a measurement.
{"formula": "LaNb3O9", "space_group": "C2/m", "property": "vacancy", "of": {"defect": "Nb vacancy", "charge": 0}, "method": {"name": "r²SCAN supercell, relaxed in a fixed cell", "program": "dft", "known_error": "In 25 pure metals the vacancy's energy was 0.3 eV from the measured one on average and up to 1.1 eV off, and five vacancies other than O's in compounds with a gap were 0.2 to 1.1 eV too low; no alloy or metallic compound was checked, and of magnetic compounds only two oxides, whose O vacancies were 0.3 and 0.9 eV too high."}, "notes": ["Only the neutral defect was calculated, though in a crystal with a gap a charged one may cost less.", "An element's sites are numbered in the order in which the structure lists them.", "The remaining notes are on the crystal's structure and ground state.", "The gap in r²SCAN is typically 20 to 30% too narrow, by our tests."], "caution": "Some of these results are doubtful; see the notes after them.", "structure": {"cell": {"a": 16.696, "b": 5.537, "c": 9.747, "beta": 125.32}, "sites": [["La", "4i", 0.1695, 0, 0.0001], ["Nb", "4i", 0.0885, 0, 0.2489], ["Nb", "4i", 0.2412, 0, 0.7294], ["Nb", "4i", 0.4287, 0, 0.2601], ["O", "2a", 0, 0, 0], ["O", "2d", 0, 0.5, 0.5], ["O", "4i", 0.166, 0, 0.4947], ["O", "4i", 0.324, 0, 0.0041], ["O", "8j", 0.0093, 0.2386, 0.7679], ["O", "8j", 0.1641, 0.2432, 0.2298], ["O", "8j", 0.1734, 0.2488, 0.768]], "relaxed_in": "r²SCAN", "starting_structure": "a calculated one from the Materials Project"}, "values": {"formation_energy_with_its_atom_put_in_its_element_eV": null, "element_as": null, "change_of_net_moment_muB": null}, "ground_state": {"method": "r²SCAN", "program": "dft", "energy_above_hull_meV_per_atom": 26, "magnetic_order": "none"}, "notes_on_the_results": {"notes": ["Those differ slightly, which adds to the error of any difference between the runs, and can by itself fail a check.", "Its energy isn't settled. The crystal itself has a lower form, into which the defect lets it relax. With the atom put back, the supercell of 104 atoms relaxes to 3 meV per atom under the crystal, or 0.32 eV in all. There O has moved furthest, by 0.27 Å, and to within 0.1 Å the space group is P1. In a supercell of 104 atoms that repeats every 11.1 Å, the calculation gave 13.55 eV for the vacancy on Nb2, against bcc Nb (space group Im-3m). The vacancy is set against the supercell relaxed without it, which lies 0.32 eV under the undistorted crystal. The cell's net moment changed by 1.00 μB. A lone vacancy's energy in this crystal may be very different, so nothing here counts as a value. A learned potential (PET-OMat) finds the crystal itself ready to distort, as DFT does, so DFT started from the undistorted crystal. There was no general search for other minima, and one may be lower. 20 further starting structures for DFT, on two of the sites, had a new bond or two between the vacancy's anions, or one anion moved into the empty site. One of the second kind gave the lowest form. Its lead over the other forms may include the crystal's own gain. Such a starting structure might lower another site too.", "The remaining notes are on the crystal's structure and ground state.", "The crystal lies 26 meV per atom above another structure of this formula, one from Alexandria in space group P2_1/m."]}, "run_times": {"this_property": ["The learned potential PET-OMat, relaxations of a supercell with a vacancy (103 atoms, 3 defect positions): 4.1 min on 16 vCPUs (AMD EPYC).", "r²SCAN relaxation in a fixed cell, 47 runs (6 k-points): from 64 s (104 atoms, 9 steps) to 4.1 min (103 atoms, spin-polarised, 15 steps) on 16 vCPUs (AMD EPYC), summing to 2.1 h.", "r²SCAN single point, 51 runs: from 8 s (26 atoms, 64 k-points) to 2.4 min (103 atoms, 16 k-points, spin-polarised) on 16 vCPUs (AMD EPYC), summing to 55 min.", "r²SCAN single point (26 atoms, 24 k-points): 14 s on 4 vCPUs (AMD EPYC).", "r²SCAN single point (103 atoms, 6 k-points, spin-polarised): 4.2 min on 16 vCPUs (AMD EPYC).", "Together these used 50 vCPU-hours.", "Its runs, timed or not, include those on the perfect crystal, but not any shared ones behind its element's energy."]}}